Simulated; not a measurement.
{"formula": "CdCl6", "space_group": "P-1", "property": "band gap", "method": {"name": "HSE06, without phonons or spin–orbit coupling, but for the values that name the coupling", "program": "dft", "known_error": "In our tests on 31 oxides and halides of Zn, Cd, Ga, In, Ge, Sn or Sb, HSE06's gap was nearly always narrower than the measured one, by 0.55 eV on average."}, "notes": ["Coordinates of k are in the reciprocal axes of the conventional cell."], "values": {"band_gap_eV": 3.78, "gap_type": "indirect", "valence_top_at": "zone-boundary point k = (0, 0.5, −0.5)", "conduction_bottom_at": "zone-boundary point k = (0.5, 0, −0.5)", "least_direct_gap_eV": 3.82, "least_direct_gap_at": "zone-boundary point k = (0.5, 0, −0.5)", "band_gap_with_spin_orbit_eV": 3.77}, "structure": {"cell": {"a": 3.737, "b": 7.474, "c": 7.104, "alpha": 112.8, "beta": 92.37, "gamma": 96.59}, "sites": [["Cd", "1a", 0, 0, 0], ["Cl", "2i", 0.1049, 0.4327, 0.7428], ["Cl", "2i", 0.168, 0.8261, 0.2762], ["Cl", "2i", 0.4406, 0.8001, 0.76]], "relaxed_in": "r²SCAN+rVV10", "starting_structure": "a calculated one from the Open Quantum Materials Database"}, "ground_state": {"method": "r²SCAN+rVV10", "program": "dft", "energy_above_hull_meV_per_atom": 54, "band_gap_eV": 2.67, "magnetic_order": "none"}, "notes_on_the_results": {"notes": ["The gap with spin–orbit coupling is HSE06's, less the 0.01 eV that the coupling takes from the gap in r²SCAN on this structure."]}, "run_times": {"this_property": ["HSE06 single point with band energies (7 atoms, 54 k-points, bands at 9 k-points): 17 s on 16 vCPUs (Intel Xeon).", "r²SCAN single point, 2 runs (7 atoms): 10 s (54 k-points) and 20 s (240 k-points) on 4 vCPUs (Intel Xeon).", "r²SCAN single point with band energies (7 atoms, 54 k-points, bands at 200 k-points): 7 s on 16 vCPUs (Intel Xeon).", "r²SCAN single point with band energies (7 atoms, 54 k-points, bands at 53 k-points): 13 s on 4 vCPUs (Intel Xeon).", "r²SCAN+SOC single point with band energies (7 atoms, 54 k-points, with a search for the band edges over many further k-points): 8 s on 16 vCPUs (AMD EPYC).", "Together these used 11 vCPU-minutes.", "Of these, the runs added for a study of the band edges with spin–orbit coupling (methods run: r²SCAN, r²SCAN+SOC) used 6.9 vCPU-minutes.", "A calculation may also rest on runs that weren't added for it."]}}